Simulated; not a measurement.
{"formula": "SbCl5", "space_group": "P2_1/c", "property": "orbital make-up of the electronic states", "method": {"name": "r²SCAN+rVV10, with Löwdin's projections of the states", "program": "our DFT code", "known_error": "In our tests on 61 crystals, our DFT code and VASP agreed within 0.05 eV on a centre and 1 point on a share nine times in ten, but another choice of orbitals often changes a share by 10 to 60% of itself, and typically moves a centre by 0.1 eV, or by 0.3 for an early metal's d and 0.7 for a metal's p."}, "notes": ["Our DFT code projects the states on free atoms' orbitals, made orthogonal by Löwdin's method, and our own script averages over energy, so counts and shares are approximate.", "A shell's centre is the mean energy of the middle 80% of its filled states, over all its element's atoms, and its marks are the means around their 10% and 90% points. Its count includes its share of the bonds, so a formally empty shell has one too.", "Energies are from the valence-band top, and states are counted down to −17 eV. A shell may have gaps between its marks, so its centre is a mean and needn't be a level. Weight in a distant band can pull a mark far out, and the centre too.", "The shares of the highest filled and the lowest empty state are means over any states that are degenerate with them. Those within 0.3 eV can differ, since a flatter band nearby can outweigh that state.", "The rest of the states lies in shells that aren't named, such as most elements' outer s, or in no orbital, as between the atoms.", "These states are calculated without spin–orbit coupling, which would split Sb 5p.", "The remaining notes are on the crystal's structure and ground state.", "In a crystal of molecules, the gap in r²SCAN+rVV10 was typically 35 to 45% narrower than by G₀W₀ in our tests."], "caution": "The crystal's structure or ground state is in some doubt; see the notes after the results.", "values": {"filled_shells": {"Sb 5s": {"electrons_per_atom": 1.3, "centre_eV": -10.27, "lower_mark_eV": -15.8, "upper_mark_eV": -7.8}, "Sb 5p": {"electrons_per_atom": 2.2, "centre_eV": null, "lower_mark_eV": null, "upper_mark_eV": -3.6}, "Cl 3p": {"electrons_per_atom": 5.3, "centre_eV": -1.6, "lower_mark_eV": -4.3, "upper_mark_eV": -0.4}}, "shares_within_0.3_eV_of_the_valence_band_top_percent": {"Cl 3p": 99}, "shares_within_0.3_eV_of_the_conduction_band_bottom_percent": {"Cl 3p": 62, "Sb 5s": 32, "Sb 5p": 3, "the rest": 3}, "shares_of_the_highest_filled_state_percent": {"Cl 3p": 100}, "shares_of_the_lowest_empty_state_percent": {"Cl 3p": 59, "Sb 5s": 34, "Sb 5p": 1, "the rest": 5}}, "structure": {"cell": {"a": 9.493, "b": 11.783, "c": 12.185, "beta": 108.48}, "sites": [["Sb", "4e", 0.1237, 0.1318, 0.3142], ["Sb", "4e", 0.3172, 0.6288, 0.2961], ["Cl", "4e", 0.0934, 0.5144, 0.1611], ["Cl", "4e", 0.0995, 0.2458, 0.4641], ["Cl", "4e", 0.0967, 0.7468, 0.3201], ["Cl", "4e", 0.1044, 0.0182, 0.1526], ["Cl", "4e", 0.2892, 0.2443, 0.7721], ["Cl", "4e", 0.29, 0.5175, 0.4464], ["Cl", "4e", 0.289, 0.0086, 0.4407], ["Cl", "4e", 0.2957, 0.7429, 0.1352], ["Cl", "4e", 0.4771, 0.5015, 0.2511], ["Cl", "4e", 0.4849, 0.7507, 0.4209]], "relaxed_in": "r²SCAN+rVV10", "starting_structure": "a measured one from the Crystallography Open Database"}, "ground_state": {"method": "r²SCAN+rVV10", "program": "our DFT code", "energy_above_hull_meV_per_atom": 0, "magnetic_order": "none"}, "notes_on_the_results": {"notes": ["Part of Sb 5p lies far down, among the s bands, which pull its lower mark down to −14.5 eV, and can pull its centre too, which comes out at −7.08 eV, so neither is given as a value.", "The remaining notes are on the crystal's structure and ground state.", "Only estimates put some other structures of this formula higher, so one may still be lower. They rest partly on a stored DFT result in our DFT code's r²SCAN+D4, shifted by a fit to the scale of our DFT code's r²SCAN+rVV10, and partly on a structure that a learned potential relaxed, and DFT didn't."]}, "run_times": {"this_property": ["Our DFT code, r²SCAN+rVV10 single point with density of states (48 atoms, 3×3×3 k-mesh, 150-point k-mesh for the density of states): 2.3 min on 16 vCPUs (AMD EPYC)."]}}